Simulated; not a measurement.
{"formula": "BaAc2H8", "space_group": "Immm", "property": "electric field gradients and quadrupole couplings", "method": {"name": "r²SCAN", "program": "dft", "known_error": "In our tests on 74 crystals, 83 quadrupole couplings of various elements lay typically 10% from the measured ones, and within 25% four times in five, though small ones can be far off."}, "notes": ["The gradients are for atoms at rest. Vzz is the tensor's principal value of largest size. A coupling is the size of eQVzz/h, for the isotope's tabulated quadrupole moment Q (Stone, IAEA, INDC(NDS)-0833, 2021). A site's number counts its element's sites in the structure's order.", "We haven't compared a gradient at Ac with measurement, so the known error doesn't cover it.", "Our tests had no ²H.", "The values leave out spin–orbit coupling.", "The remaining notes are on the crystal's structure and ground state.", "The gap in r²SCAN is typically 20 to 30% too narrow, by our tests."], "values": {"sites": {"Ba": {"Vzz_1e21_V_per_m2": 2.81, "asymmetry": 0.78, "Vzz_axis": "along a", "isotope": "137Ba", "quadrupole_coupling_size_MHz": 16.0, "highest_NQR_line_MHz": 8.78}, "Ac": {"Vzz_1e21_V_per_m2": -9.65, "asymmetry": 0.14}, "H1": {"Vzz_1e21_V_per_m2": 0.17, "asymmetry": 0.43, "isotope": "2H", "quadrupole_coupling_size_MHz": 0.012, "highest_NQR_line_MHz": 0.01}, "H2": {"Vzz_1e21_V_per_m2": -0.051, "asymmetry": 0.69, "isotope": "2H", "quadrupole_coupling_size_MHz": 0.0035, "highest_NQR_line_MHz": 0.0032}, "H3": {"Vzz_1e21_V_per_m2": -0.086, "asymmetry": 0.38, "isotope": "2H", "quadrupole_coupling_size_MHz": 0.0059, "highest_NQR_line_MHz": 0.005}}}, "structure": {"cell": {"a": 4.181, "b": 6.014, "c": 12.553}, "sites": [["Ba", "2a", 0, 0, 0], ["Ac", "4i", 0, 0, 0.3206], ["H", "4h", 0, 0.2055, 0.5], ["H", "4j", 0.5, 0, 0.1764], ["H", "8l", 0, 0.2751, 0.1614]], "relaxed_in": "r²SCAN", "starting_structure": "a calculated one from the Alexandria database"}, "ground_state": {"method": "r²SCAN", "program": "dft", "energy_above_hull_meV_per_atom": 0, "magnetic_order": "none"}, "run_times": {"this_property": ["r²SCAN single point with electric field gradients (11 atoms, 243 k-points): 11 s on 4 vCPUs (Intel Xeon)."]}}